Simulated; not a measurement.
{"formula": "Mg2InSbN4", "space_group": "Pmn2_1", "property": "electronic permittivity and Born charges", "method": {"name": "HSE06 perturbation theory, with the ions held, on the structure from r²SCAN", "program": "dft", "known_error": "In our tests of HSE06 on 19 crystals without moments, the electronic permittivity was typically 2% from the measured one, and at worst 35% too low."}, "notes": ["Those differ slightly, which adds to the error of any difference between the runs, and can by itself fail a check.", "The indices and the reflectance, at normal incidence, hold well below the gap and above the vibrations, and the polarisability is by Clausius and Mossotti's relation. A single permittivity is a mean over directions, and the single index and the reflectance follow from the mean electronic permittivity. The principal indices are listed lowest first, and the birefringence is their spread.", "Tensors have x along a and y in the plane of a and b, and a Born tensor is that of the atom at its site's listed position, with a row for each direction of the field. An element's sites are numbered in the structure's order.", "The structure's stability wasn't tested in HSE06.", "The values leave out spin–orbit coupling.", "The remaining notes are on the crystal's structure and ground state.", "The gap in r²SCAN is typically 20 to 30% too narrow, by our tests."], "caution": "Some of these results are doubtful; see the notes after them.", "values": {"electronic_permittivity": 5.12, "refractive_index": 2.26, "principal_refractive_indices": [2.188, 2.291, 2.306], "birefringence": 0.118, "reflectance_below_the_gap": 0.15, "electronic_polarisability_Å3_per_formula_unit": 15.4, "electronic_permittivity_tensor": [[5.32, 0, 0], [0, 4.79, 0], [0, 0, 5.25]], "born_charges_e": [{"site": "Mg", "mean": 1.94, "tensor": [[1.67, 0.09, -0.1], [-0.05, 2.19, -0.11], [0.11, 0.27, 1.96]]}, {"site": "In", "mean": 2.86, "tensor": [[3.25, 0, 0], [0, 2.3, -0.12], [0, 0.49, 3.04]]}, {"site": "Sb", "mean": 3.3, "tensor": [[3.71, 0, 0], [0, 2.68, 0.17], [0, -0.56, 3.49]]}, {"site": "N1", "mean": -2.46, "tensor": [[-2.14, 0, 0], [0, -2.47, 0.21], [0, 0.31, -2.78]]}, {"site": "N2", "mean": -2.45, "tensor": [[-2.11, 0, 0], [0, -2.2, -0.22], [0, -0.11, -3.03]]}, {"site": "N3", "mean": -2.56, "tensor": [[-3.03, -0.19, -0.14], [-0.03, -2.34, -0.15], [-0.09, 0.02, -2.32]]}]}, "structure": {"cell": {"a": 6.831, "b": 5.943, "c": 5.486}, "sites": [["Mg", "4b", 0.2492, 0.167, 0], ["In", "2a", 0, 0.3351, 0.4989], ["Sb", "2a", 0, 0.6701, 0.9952], ["N", "2a", 0, 0.349, 0.1022], ["N", "2a", 0, 0.6779, 0.632], ["N", "4b", 0.2355, 0.8337, 0.1177]], "relaxed_in": "r²SCAN", "starting_structure": "a calculated one from the Alexandria database"}, "ground_state": {"method": "r²SCAN", "program": "dft", "energy_above_hull_meV_per_atom": 7, "magnetic_order": "none"}, "notes_on_the_results": {"notes": ["The field's k-mesh was a little too coarse. So HSE06's response is corrected by two thirds of the change that r²SCAN shows from that mesh to a converged one, since HSE06's electronic permittivity changed by about that share in our tests. Uncorrected, the mean electronic permittivity is 5.03."]}, "run_times": {"this_property": ["HSE06 single point (16 atoms, 24 k-points): 20 s on 16 vCPUs (AMD EPYC).", "HSE06 DFPT permittivity and Born charges with their ground state (16 atoms, 24 k-points): 10 min on 16 vCPUs (AMD EPYC).", "r²SCAN DFPT permittivity and Born charges with their ground state (16 atoms, 24 k-points): 60 s on 16 vCPUs (AMD EPYC).", "r²SCAN DFPT permittivity and Born charges with their ground state (16 atoms, 72 k-points, 336-point k-mesh for the density and further k-points of its own for the field's response): 92 s on 16 vCPUs (AMD EPYC).", "Together these used 3.4 vCPU-hours."]}}